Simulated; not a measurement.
{"formula": "Ga2S3", "space_group": "C2/m", "property": "one free layer's structure and bands, and the energy to peel it off the crystal", "method": {"name": "r²SCAN+rVV10, with HSE06 for the gap that is marked so", "program": "dft", "known_error": "In our tests its exfoliation energies lay within the wide scatter of measurements for three crystals and 35% under the one measurement for a fourth, the gaps of 11 monolayers were on average a fifth narrower than tunnelling spectra give on a substrate (which itself narrows them), and the ionisation energies of three dichalcogenides were within 0.15 eV of the usual values on a substrate, so that with the narrow gaps their affinities came out 0.4 to 0.6 eV too large, while wide-gap BN's ionisation energy was 1.5 eV too small. Those tests were all without HSE06."}, "notes": ["Here k is in the reciprocal vectors of the layer's cell.", "The layer's values leave out spin–orbit coupling.", "The shortest contact between the crystal's layers is S–S.", "The layer was relaxed with about 14 Å of vacuum between its images, keeping its symmetry, and wasn't tested for distortions or unstable vibrations. Its cell is converged to about 0.3% by its stress, with any steps made between relaxations in fixed cells.", "The space group and the ground state are the bulk crystal's, as are the sizes of the errors in the later notes, though their warnings about the method hold for the layer too.", "The remaining notes are on the crystal's structure and ground state.", "The gap in r²SCAN+rVV10 is typically 20 to 30% too narrow, by our tests."], "caution": "Some of these results are doubtful; see the notes after them.", "values": {"exfoliation_energy_meV_per_Å2": 14.1, "exfoliation_energy_meV_per_atom": 35, "exfoliation_energy_from_a_better_stacking_meV_per_Å2": 15.7, "layer_band_gap_eV": 1.94, "layer_gap_is_direct": null, "layer_least_direct_gap_eV": 2.01, "layer_least_direct_gap_at": "Γ", "layer_band_gap_hse06_eV": 2.62, "layer_ionisation_energy_eV": 6.13, "layer_electron_affinity_eV": 4.19, "layer_magnetic_order": "none", "layer_thickness_between_outermost_nuclei_Å": 6.36, "layer_strain_when_freed_percent": {"least": -0.2, "greatest": 0.2}, "layer_spacing_in_the_crystal_Å": 9.09, "shortest_contact_between_layers_Å": 3.62}, "structure": {"free_layer": {"layer_group_in_its_standard_setting": "c2/m11", "cell": {"a": 3.698, "b": 6.937, "gamma": 105.46}, "columns": ["element", "x", "y", "height_Å"], "atoms": [["Ga", 0.3807, 0.7613, -2.057], ["Ga", 0.1263, 0.2526, -1.581], ["Ga", 0.8737, 0.7474, 1.581], ["Ga", 0.6193, 0.2387, 2.057], ["S", 0.239, 0.4781, -3.181], ["S", 0.9744, 0.9487, -2.693], ["S", 0.6379, 0.2758, -0.238], ["S", 0.3621, 0.7242, 0.238], ["S", 0.0256, 0.0513, 2.693], ["S", 0.761, 0.5219, 3.181]], "relaxed_in": "r²SCAN+rVV10"}, "bulk_crystal": {"cell": {"a": 13.397, "b": 3.691, "c": 9.17, "beta": 97.53}, "sites": [["Ga", "4i", 0.1108, 0, 0.3292], ["Ga", "4i", 0.3609, 0, 0.2702], ["S", "4i", 0.0508, 0, 0.7975], ["S", "4i", 0.2067, 0, 0.1516], ["S", "4i", 0.3648, 0, 0.5232]], "relaxed_in": "r²SCAN+rVV10", "starting_structure": "a calculated one from the Alexandria database"}}, "ground_state": {"method": "r²SCAN+rVV10", "program": "dft", "energy_above_hull_meV_per_atom": 53, "magnetic_order": "none"}, "notes_on_the_results": {"notes": ["By an estimate from runs of rigid layers, the crystal would gain 1.6 meV/Å² by sliding its layers to another stacking.", "The layer's gap comes out indirect, with its valence top at k = (0, 0.5) and its conduction bottom at Γ, but by under 0.1 eV, too little for the method to settle.", "In HSE06, by the DFT code, at the same positions and without spin–orbit coupling, the layer's gap is 2.62 eV, direct or nearly so. The crystal's gap in HSE06 is 2.33 eV.", "The remaining notes are on the crystal's structure and ground state.", "The crystal lies 53 meV per atom above another structure of this formula, a measured one (COD 8101056) in space group Cc."]}, "run_times": {"this_property": ["r²SCAN+rVV10 single point, 5 runs (10 atoms): from 11 s (108 k-points) to 15 s (36 k-points, cell with vacuum) on 4 vCPUs (AMD EPYC), summing to 62 s.", "r²SCAN+rVV10 single point, 3 runs (10 atoms, 108 k-points): 5 to 9 s each on 16 vCPUs (AMD EPYC), summing to 20 s.", "r²SCAN+rVV10 relaxation in a fixed cell, 4 runs (10 atoms, 36 k-points, cell with vacuum): from 8 s to 12 s (both of those: 5 steps) on 16 vCPUs (AMD EPYC), summing to 38 s.", "r²SCAN+rVV10 single point with band energies, 2 runs (10 atoms, 36 k-points, cell with vacuum): 8 s (bands at 22 k-points) and 11 s (bands at 48 k-points) on 16 vCPUs (AMD EPYC).", "HSE06 single point with band energies, 2 runs (10 atoms): 15 s (48 k-points, bands at 2 k-points) and 18 s (20 k-points, bands at 1 k-point) on 16 vCPUs (AMD EPYC).", "Together these used 33 vCPU-minutes."]}}